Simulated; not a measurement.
{"formula": "Cs2Ce2PuSe6", "space_group": "C2/m", "property": "electric field gradients and quadrupole couplings", "method": {"name": "r²SCAN+rVV10", "program": "dft", "known_error": "In our tests on 74 crystals, none a known magnet or with a U, 83 quadrupole couplings lay typically 10% from the measured ones, but small ones can be far off, and in four salts with nearly degenerate d orbitals Fe's Mössbauer splittings were mostly 1.6 to 3 times too large."}, "notes": ["The gradients are for atoms at rest. Vzz is the tensor's principal value of largest size. A coupling is the size of eQVzz/h, for the isotope's tabulated quadrupole moment Q (Stone, IAEA, INDC(NDS)-0833, 2021). A site's number counts its element's sites in the structure's order.", "Spin–orbit coupling is left out, which can move the gradients at and beside Ce and Pu. In our tests it moved some heavy elements' by next to nothing, and Bi's in Bi₂Se₃ by over half.", "The gradients are those of the magnetic state, whose order, uneven filling of the orbitals or slight distortion can give a site a gradient or an asymmetry that the structure's symmetry forbids. Where it makes a site's atoms differ, the largest is given. An NQR line leaves out the hyperfine field of that order, which would split it.", "The remaining notes are on the crystal's structure and ground state.", "r²SCAN leaves the 4f electron of trivalent Ce at the Fermi level, which can make an insulator a metal. A partly filled 4f shell has several states in r²SCAN, and a calculation can end in one that is up to 0.1 eV per atom above the lowest.", "A partly filled 5f shell has several states in r²SCAN, and a calculation can end in one that is up to 0.1 eV per atom above the lowest, with another gap and another ranking of the magnetic orders.", "r²SCAN+rVV10 can give a metal moments that are too large, or that the real one lacks, and can choose the wrong order."], "caution": "The crystal's structure or ground state is in some doubt; see the notes after the results.", "structure": {"cell": {"a": 7.423, "b": 12.85, "c": 8.781, "beta": 106.5}, "sites": [["Cs", "4g", 0, 0.1679, 0], ["Ce", "4h", 0, 0.3344, 0.5], ["Pu", "2c", 0, 0, 0.5], ["Se", "4i", 0.2676, 0, 0.3143], ["Se", "8j", 0.2254, 0.1657, 0.6838]], "relaxed_in": "r²SCAN+rVV10", "starting_structure": "a calculated one from the Alexandria database"}, "values": {"sites": {"Cs": {"Vzz_1e21_V_per_m2": -10.2, "asymmetry": 0.03, "Vzz_axis": "at 43° to its shortest bond (to Se)", "isotope": "133Cs", "quadrupole_coupling_size_MHz": 0.846, "highest_NQR_line_MHz": 0.181}, "Ce": {"Vzz_1e21_V_per_m2": null}, "Pu": {"Vzz_1e21_V_per_m2": null}, "Se1": {"Vzz_1e21_V_per_m2": null}, "Se2": {"Vzz_1e21_V_per_m2": null}}}, "ground_state": {"method": "r²SCAN+rVV10", "program": "dft", "energy_above_hull_meV_per_atom": 19, "magnetic_order": "antiferromagnetic"}, "notes_on_the_results": {"notes": ["In 10²¹ V/m², Vzz comes out as +5.12 (asymmetry 0.30) at Ce and −15.0 (asymmetry 0.23) at Pu. That isn't given as a value, since the f shell may be partly filled, and this calculation can't be relied on for which of its orbitals are filled.", "In 10²¹ V/m², Vzz comes out as −0.87 (asymmetry 0.40) at Se1 and +1.8 (asymmetry 0.45) at Se2. That isn't given as a value, since it changes much with the k-points.", "The remaining notes are on the crystal's structure and ground state.", "The ground state's moments on plutonium are the spins alone, without the orbital moments that spin–orbit coupling brings. The real moments on plutonium, and their order, may be quite different, or they may vanish.", "The ground state's Fermi level lies less than 0.1 eV below a gap of about 0.6 eV, with 2 holes between them for every 22 atoms. r²SCAN puts the filled 5f levels of plutonium too high and the empty ones too low, which can close a gap.", "Spin–orbit coupling takes the ground state's density of states at the Fermi level from 1.23 to 1.60 per eV per atom. So large a change may come from a sharp peak, and is then unreliable."]}, "run_times": {"this_property": ["r²SCAN+rVV10 single point with electric field gradients (22 atoms, 252 k-points, spin-polarised): 31 min on 32 vCPUs (Intel Xeon).", "r²SCAN+rVV10 single point with electric field gradients (22 atoms, 147 k-points, spin-polarised): 6.0 min on 16 vCPUs (Intel Xeon).", "r²SCAN+rVV10 single point with electric field gradients, with its SCF unconverged (22 atoms, 147 k-points, spin-polarised): 5.9 min on 16 vCPUs (Intel Xeon).", "Together these used 20 vCPU-hours."]}}